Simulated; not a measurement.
{"material": "amorphous SiO₂/largely crystalline HfO₂ with an oxide layer of Be, at 3.6×10¹⁴ cations/cm²", "family": "thinner and thicker dipole layers between amorphous silica and largely crystalline hafnia", "design": {"dopant": "Be", "codopant": null, "share": 50, "cations": 4}, "added_cations_1e14_per_cm2": {"Be": 3.63}, "method": "Learned potentials made this structure. NEP89 quenched the two films, and PET-MAD relaxed them, and then, with every mass set to 25 u, melted the middle of the stack at 5000 K, held it at 3200 K for 4.5 ps, cooled it to 1400 K in 9 ps and then to 100 K, and relaxed it. r²SCAN at 500 eV (PAW, Γ point, dipole correction) then relaxed it for up to 12 steps, towards 0.12 eV/Å. Atoms tagged 0 stayed where the potentials put them, and those tagged 2 moved as one body. The undoped stacks' and crystalline oxides' values were calculated beforehand in the DFT code, with the same PAW files. A threshold shift is the vacuum step of a blank, which is the same stack with a layer of HfO₂, less this stack's. The blank's layer has as many cations as this one. What HSE06 adds to the blank is taken from a blank with eight. No cell was tested for whether bonds still join the silica to the hafnia.", "check_against_measurements": "At this dose the method failed its check. With La, Al and Y, mean shifts from the blank were 0.165 V off, where predicting no shift gives 0.166, though the three came out in the measured order. From the stack with no layer, which wasn't the check's zero, they were 0.05 V off. The measured values were interpolated or scaled from other doses, and the other elements and quantities are unchecked at this one. No measured shift was compared for Be.", "limits": "There is no silicon channel, gate metal or fixed charge, and the layer was put at the interface by hand. The potentials have no explicit long-range electrostatics. PET-MAD's energies favour large dipoles more than r²SCAN's do, so it probably exaggerates differences between layers. The slab's free faces can set its gap. The melt's height is fixed by an assumed volume for each oxide, which the added thickness mostly repeats.", "note": "This is one small glass. Its step scatters from glass to glass by 0.6 to 1.2 V, depending on the layer, so only the mean of many is a prediction. A state's shares are as the DFT code divides it among the atoms, and another division would give other shares.", "zero_of_the_shifts": "The blank only adds HfO₂ to HfO₂, which should shift nothing, yet its vacuum step lies 0.21 ± 0.05 V from that of the stack with no layer, for an unknown cause. So the zero of these shifts is unsure by about that much, and those from the blank were mostly more negative than the measured ones.", "threshold_shift_of_all_cells_V": {"mean": 0.007, "standard_error": 0.064, "cells": 128, "mean_from_the_stack_with_no_layer": 0.22}, "r2SCAN": {"vacuum_step_hafnia_less_silica_eV": -2.455, "slab_gap_eV": 3.678, "highest_filled_state_shares": {"Si": 0.04, "O": 0.94, "Hf": 0.0, "Be": 0.02}, "lowest_empty_state_shares": {"Si": 0.0, "O": 0.39, "Hf": 0.61, "Be": 0.0}, "threshold_shift_V": 1.054, "largest_force_left_eV_per_angstrom": 0.095, "dopants": {"Be": {"effective_coordination_number": 3.14, "oxygen_bond_angstrom": 1.56, "share_of_its_oxygens_on_Si": 0.64, "share_of_its_oxygens_on_Hf": 0.64}}, "Si_O_Si_bridges": 43, "oxygens_on_one_Si": 10, "O_O_bonds": 0}, "structure_from_the_learned_potentials": {"cell_angstrom": [10.5, 10.5, 27.0], "elements": "Si O O Si Si Si Si O O Si Si O Si O O O O O O Si O O Si O O O O Si O Si O Si O O O O O O Si O O O Si O Si O Si Si O Si O Si Si O O Si O O O O O O O Si O Si O O O O O O O O O Hf Hf Hf O O O Hf O Hf O Hf O Hf Hf Hf O O O Hf O O Hf Hf O O Hf Hf O O O Hf O O Hf O O Hf O O O O O Hf Hf O O Hf O O Hf O O Hf Hf O O O O O O O O O O O Hf O O O O Be Be Be O Be O O", "tags": "00011000001101010111011001100101111101110100111110001101111001001010101012121222221222212211211211212121112211121121212211221222211121121121112211111111", "positions_angstrom": [[0.76, 0.581, 5.864], [4.452, 4.374, 8.03], [8.65, 3.185, 6.753], [4.207, 4.176, 12.147], [9.716, 4.803, 10.501], [4.683, 7.5, 6.564], [5.706, 1.906, 5.957], [0.191, 9.733, 6.571], [2.17, 0.05, 5.212], [8.631, 1.666, 6.164], [6.248, 7.402, 10.541], [4.674, 7.464, 10.264], [9.533, 9.768, 7.713], [3.584, 3.236, 13.338], [4.379, 6.017, 5.951], [0.086, 3.757, 11.476], [1.183, 1.844, 6.789], [1.741, 10.464, 10.384], [8.231, 4.588, 11.173], [8.448, 0.945, 12.373], [5.341, 3.475, 5.692], [5.843, 10.311, 9.292], [7.06, 4.982, 12.19], [3.704, 10.429, 7.467], [3.813, 7.754, 7.92], [4.49, 10.285, 11.496], [10.323, 6.258, 10.548], [9.352, 4.511, 7.357], [2.787, 3.875, 6.053], [10.185, 3.359, 12.999], [4.206, 8.718, 5.573], [2.494, 2.086, 13.557], [10.079, 9.804, 9.234], [7.625, 5.131, 13.713], [0.901, 2.54, 13.768], [5.819, 3.951, 12.247], [7.197, 1.58, 5.414], [6.744, 8.828, 11.167], [3.293, 4.231, 9.186], [6.506, 6.41, 11.756], [8.646, 0.603, 7.407], [3.775, 3.708, 10.642], [1.56, 3.396, 7.001], [2.054, 3.38, 8.546], [3.313, 7.273, 9.397], [9.457, 7.391, 13.653], [0.427, 7.994, 13.132], [3.144, 0.552, 10.916], [2.03, 7.938, 10.042], [7.62, 7.162, 7.712], [9.89, 1.242, 5.171], [4.726, 0.668, 8.497], [6.03, 10.251, 10.911], [3.689, 5.63, 12.495], [8.622, 8.436, 7.709], [0.207, 10.069, 10.685], [7.103, 6.934, 9.239], [3.774, 1.327, 9.627], [7.177, 3.696, 16.493], [9.582, 4.357, 8.953], [0.354, 4.46, 6.722], [0.14, 8.846, 11.776], [4.675, 0.869, 5.237], [4.265, 4.461, 6.406], [9.741, 0.662, 11.422], [3.661, 10.243, 5.842], [2.8, 5.734, 9.383], [8.454, 5.859, 7.128], [10.189, 4.72, 13.928], [5.608, 1.663, 7.574], [8.838, 2.409, 13.038], [6.298, 7.531, 6.825], [9.945, 3.1, 16.015], [6.596, 1.569, 21.827], [5.154, 8.626, 18.231], [5.158, 1.568, 20.301], [8.135, 8.665, 14.577], [10.413, 5.064, 20.297], [6.27, 10.317, 20.014], [9.041, 5.062, 21.765], [3.744, 6.824, 19.822], [10.408, 1.568, 20.298], [2.554, 1.281, 12.202], [5.155, 8.57, 20.307], [3.742, 10.321, 19.819], [7.743, 10.317, 21.399], [9.002, 3.308, 19.814], [0.587, 4.951, 15.973], [7.746, 6.816, 21.399], [7.746, 3.313, 21.397], [8.297, 8.762, 16.574], [2.592, 1.282, 14.936], [3.785, 8.573, 21.779], [8.811, 3.187, 17.611], [4.728, 1.667, 18.15], [8.996, 6.818, 19.814], [3.976, 10.143, 17.531], [9.025, 10.367, 17.677], [1.344, 8.568, 21.826], [9.887, 4.992, 18.024], [2.493, 6.818, 21.403], [5.894, 1.958, 16.528], [6.279, 3.316, 20.006], [10.181, 1.572, 18.13], [3.04, 8.313, 16.902], [3.514, 3.65, 17.734], [1.03, 3.316, 20.006], [6.602, 5.064, 21.827], [0.975, 1.587, 16.111], [7.04, 0.893, 11.513], [4.73, 6.125, 15.727], [2.495, 3.316, 21.4], [1.401, 6.863, 12.521], [0.413, 6.925, 16.519], [1.022, 6.818, 20.013], [2.754, 5.512, 17.132], [1.02, 10.319, 20.013], [8.992, 6.908, 17.556], [2.491, 10.319, 21.403], [9.037, 8.568, 21.769], [8.863, 5.877, 15.736], [4.425, 6.833, 17.618], [3.786, 1.568, 21.775], [3.751, 3.314, 19.818], [6.719, 5.645, 15.592], [6.271, 6.819, 20.015], [1.349, 5.065, 21.826], [10.407, 8.569, 20.299], [5.162, 5.065, 20.302], [10.226, 10.444, 16.043], [8.21, 10.363, 13.57], [10.239, 8.667, 18.176], [8.992, 10.319, 19.812], [4.967, 4.991, 18.277], [6.996, 6.516, 17.367], [6.597, 8.567, 21.829], [1.712, 3.304, 16.9], [7.644, 1.345, 17.493], [1.344, 1.571, 21.828], [1.066, 8.737, 14.411], [1.144, 8.795, 16.411], [4.509, 3.298, 16.098], [3.79, 5.067, 21.771], [9.036, 1.563, 21.772], [2.134, 5.441, 14.684], [9.047, 5.772, 14.123], [2.424, 5.95, 13.221], [1.069, 7.066, 10.863], [2.032, 0.154, 17.203], [3.311, 5.541, 15.627], [6.707, 7.47, 14.612], [5.203, 0.176, 16.073]]}, "structure_after_r2SCAN": {"cell_angstrom": [10.5, 10.5, 27.0], "elements": "Si O O Si Si Si Si O O Si Si O Si O O O O O O Si O O Si O O O O Si O Si O Si O O O O O O Si O O O Si O Si O Si Si O Si O Si Si O O Si O O O O O O O Si O Si O O O O O O O O O Hf Hf Hf O O O Hf O Hf O Hf O Hf Hf Hf O O O Hf O O Hf Hf O O Hf Hf O O O Hf O O Hf O O Hf O O O O O Hf Hf O O Hf O O Hf O O Hf Hf O O O O O O O O O O O Hf O O O O Be Be Be O Be O O", "tags": "00011000001101010111011001100101111101110100111110001101111001001010101012121222221222212211211211212121112211121121212211221222211121121121112211111111", "positions_angstrom": [[0.76, 0.581, 5.864], [4.452, 4.374, 8.03], [8.65, 3.185, 6.753], [4.237, 4.277, 12.096], [9.748, 4.864, 10.467], [4.683, 7.5, 6.564], [5.706, 1.906, 5.957], [0.191, 9.733, 6.571], [2.17, 0.05, 5.212], [8.631, 1.666, 6.164], [6.274, 7.468, 10.528], [4.701, 7.519, 10.252], [9.533, 9.768, 7.713], [3.591, 3.378, 13.3], [4.379, 6.017, 5.951], [0.155, 3.845, 11.431], [1.183, 1.844, 6.789], [1.769, 10.54, 10.398], [8.28, 4.666, 11.173], [8.484, 1.09, 12.271], [5.341, 3.475, 5.692], [5.844, 10.304, 9.277], [7.093, 5.061, 12.166], [3.704, 10.429, 7.467], [3.813, 7.754, 7.92], [4.532, 10.331, 11.498], [10.343, 6.325, 10.491], [9.352, 4.511, 7.357], [2.787, 3.875, 6.053], [10.232, 3.478, 12.951], [4.206, 8.718, 5.573], [2.544, 2.201, 13.529], [10.114, 9.829, 9.211], [7.66, 5.236, 13.687], [0.942, 2.647, 13.732], [5.849, 4.032, 12.227], [7.197, 1.58, 5.414], [6.789, 8.89, 11.157], [3.288, 4.251, 9.172], [6.53, 6.482, 11.747], [8.646, 0.603, 7.407], [3.802, 3.741, 10.622], [1.56, 3.396, 7.001], [2.054, 3.38, 8.546], [3.336, 7.296, 9.395], [9.515, 7.492, 13.59], [0.462, 8.126, 13.057], [3.186, 0.598, 10.924], [2.063, 7.995, 10.019], [7.62, 7.162, 7.712], [9.89, 1.242, 5.171], [4.726, 0.668, 8.497], [6.062, 10.306, 10.89], [3.723, 5.742, 12.396], [8.622, 8.436, 7.709], [0.223, 10.181, 10.642], [7.12, 6.949, 9.244], [3.804, 1.362, 9.627], [7.218, 3.937, 16.432], [9.582, 4.357, 8.953], [0.354, 4.46, 6.722], [0.091, 8.996, 11.754], [4.675, 0.869, 5.237], [4.265, 4.461, 6.406], [9.765, 0.824, 11.309], [3.661, 10.243, 5.842], [2.805, 5.758, 9.395], [8.454, 5.859, 7.128], [10.232, 4.855, 13.849], [5.608, 1.663, 7.574], [8.878, 2.539, 12.971], [6.298, 7.531, 6.825], [9.988, 3.333, 15.932], [6.629, 1.838, 21.713], [5.188, 8.902, 18.123], [5.191, 1.837, 20.187], [8.211, 8.82, 14.456], [10.446, 5.332, 20.183], [6.303, 10.586, 19.9], [9.074, 5.331, 21.651], [3.777, 7.092, 19.708], [10.441, 1.837, 20.184], [2.63, 1.335, 12.221], [5.188, 8.838, 20.193], [3.775, 10.59, 19.705], [7.776, 10.586, 21.285], [9.035, 3.577, 19.7], [0.636, 5.182, 15.891], [7.779, 7.085, 21.285], [7.78, 3.582, 21.283], [8.358, 8.986, 16.454], [2.66, 1.453, 14.936], [3.818, 8.842, 21.665], [8.852, 3.428, 17.513], [4.788, 1.938, 18.027], [9.029, 7.087, 19.7], [4.001, 10.407, 17.406], [9.059, 10.604, 17.551], [1.377, 8.837, 21.712], [9.946, 5.231, 17.941], [2.526, 7.087, 21.29], [5.942, 2.199, 16.386], [6.312, 3.585, 19.892], [10.217, 1.811, 18.027], [3.091, 8.577, 16.772], [3.587, 3.904, 17.611], [1.062, 3.585, 19.892], [6.635, 5.333, 21.713], [1.01, 1.826, 16.054], [7.06, 0.989, 11.442], [4.767, 6.395, 15.616], [2.528, 3.585, 21.286], [1.431, 6.999, 12.439], [0.459, 7.166, 16.424], [1.055, 7.087, 19.899], [2.807, 5.771, 17.036], [1.053, 10.588, 19.899], [9.036, 7.144, 17.448], [2.524, 10.588, 21.289], [9.07, 8.837, 21.655], [8.922, 6.061, 15.665], [4.462, 7.11, 17.497], [3.819, 1.837, 21.661], [3.784, 3.583, 19.704], [6.743, 5.85, 15.517], [6.304, 7.088, 19.902], [1.382, 5.334, 21.712], [10.44, 8.838, 20.185], [5.195, 5.334, 20.188], [10.284, 10.678, 15.94], [8.282, 10.524, 13.482], [10.278, 8.92, 18.074], [9.026, 10.588, 19.698], [5.014, 5.266, 18.168], [7.05, 6.768, 17.264], [6.63, 8.836, 21.715], [1.774, 3.55, 16.814], [7.688, 1.58, 17.355], [1.377, 1.84, 21.714], [1.093, 8.91, 14.317], [1.184, 9.031, 16.31], [4.586, 3.586, 15.976], [3.823, 5.336, 21.657], [9.069, 1.832, 21.658], [2.176, 5.655, 14.599], [9.086, 5.904, 14.055], [2.474, 6.103, 13.128], [1.107, 7.095, 10.79], [2.052, 0.385, 17.167], [3.35, 5.804, 15.536], [6.786, 7.64, 14.503], [5.23, 0.428, 15.95]]}, "run_times": ["melt and quench of 2 cells with the learned potential PET-MAD, 64 runs (152 atoms): 2,042 to 4,110 s each on 4 vCPUs (AMD EPYC, Intel Xeon).", "r²SCAN relaxation, 128 runs (152 atoms): 95 to 919 s each on 16 vCPUs (AMD EPYC, Intel Xeon).", "HSE06 single point, 4 runs (152 atoms): 384 to 696 s each on 16 vCPUs (AMD EPYC, Intel Xeon)."]}